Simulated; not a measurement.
{"formula": "Fr2KInBi2", "space_group": "Ibam", "property": "orbital make-up of the electronic states", "method": {"name": "r²SCAN+rVV10, with Löwdin's projections of the states", "program": "our DFT code", "known_error": "In our tests on 61 crystals, our DFT code and VASP agreed within 0.05 eV on a centre and 1 point on a share nine times in ten, but another choice of orbitals often changes a share by 10 to 60% of itself, and typically moves a centre by 0.1 eV, or by 0.3 for an early metal's d and 0.7 for a metal's p."}, "notes": ["Our DFT code projects the states on free atoms' orbitals, made orthogonal by Löwdin's method, and our own script averages over energy, so counts and shares are approximate.", "A shell's centre is the mean energy of the middle 80% of its filled states, over all its element's atoms, and its marks are the means around their 10% and 90% points. Its count includes its share of the bonds, so a formally empty shell has one too.", "Energies are from the valence-band top, and states are counted down to −17 eV. A shell may have gaps between its marks, so its centre is a mean and needn't be a level. Weight in a distant band can pull a mark far out, and the centre too.", "The shares of the highest filled and the lowest empty state are means over any states that are degenerate with them. Those within 0.3 eV can differ, since a flatter band nearby can outweigh that state.", "These states are calculated without spin–orbit coupling, which would split Bi 6p and In 5p, and could mix or swap the make-up of the band edges.", "The remaining notes are on the crystal's structure and ground state.", "Nearly all the compounds of Fr from which the hull is built are copies of like elements' compounds, so a missing competing phase is likelier than usual.", "Without spin–orbit coupling, the gap in r²SCAN+rVV10 of a compound of Pb, Bi or Po can be far wider than the real one, as it is in PbTe and Bi₂Te₃.", "With spin–orbit coupling a gap in r²SCAN+rVV10 is usually too narrow, so it needn't be nearer the real one than the gap without."], "caution": "Some of these results are doubtful; see the notes after them.", "values": {"filled_shells": {"K 3p": {"electrons_per_atom": 6.0, "centre_eV": -14.82, "lower_mark_eV": -14.9, "upper_mark_eV": -14.7}, "In 5s": {"electrons_per_atom": 1.2, "centre_eV": -4.88, "lower_mark_eV": -8.8, "upper_mark_eV": -4.5}, "In 5p": {"electrons_per_atom": 1.9, "centre_eV": null, "lower_mark_eV": null, "upper_mark_eV": -0.9}, "Bi 6s": {"electrons_per_atom": 1.7, "centre_eV": -9.92, "lower_mark_eV": -10.5, "upper_mark_eV": -7.2}, "Bi 6p": {"electrons_per_atom": 4.1, "centre_eV": -1.05, "lower_mark_eV": -3.5, "upper_mark_eV": -0.2}}, "shares_within_0.3_eV_of_the_valence_band_top_percent": {"Bi 6p": 91, "In 5p": 1, "the rest": 8}, "shares_within_0.3_eV_of_the_conduction_band_bottom_percent": {"Bi 6p": 22, "Bi 6s": 17, "In 5s": 4, "the rest": 57}, "shares_of_the_highest_filled_state_percent": {"Bi 6p": 94, "the rest": 5}, "shares_of_the_lowest_empty_state_percent": {"Bi 6s": 20, "Bi 6p": 10, "In 5s": 4, "the rest": 67}}, "structure": {"cell": {"a": 8.057, "b": 17.358, "c": 7.738}, "sites": [["Fr", "8j", 0.2582, 0.3292, 0], ["K", "4a", 0, 0, 0.25], ["In", "4b", 0.5, 0, 0.25], ["Bi", "8j", 0.198, 0.596, 0]], "relaxed_in": "r²SCAN+rVV10", "starting_structure": "a guess, made by putting other elements into another crystal's structure, with its cell estimated from like compounds, by learned potentials and a fit to DFT's volumes"}, "ground_state": {"method": "r²SCAN+rVV10", "program": "our DFT code", "energy_above_hull_meV_per_atom": 0, "magnetic_order": "none"}, "notes_on_the_results": {"notes": ["Part of In 5p lies far down, among the s bands, which pull its lower mark down to −10.0 eV, and can pull its centre too, which comes out at −3.12 eV, so neither is given as a value.", "The highest energy at which K 3p holds most of the states is −14.78 eV, with no empty range between that and the next filled states.", "At the conduction-band bottom the band is so light that few k-points lie near it, so the shares within 0.3 eV of it may be off by 10 points.", "The rest of the states lies in shells that aren't named, such as most elements' outer s, or in no orbital, as between the atoms. At the conduction-band bottom it is so large that the named shells are a poor description. Most metals' empty p shells aren't projected on, so their neighbours' counts and shares take in part of that weight."]}, "run_times": {"this_property": ["Our DFT code, r²SCAN+rVV10 single point with density of states (12 atoms, 4×4×4 k-mesh, 8×8×8 k-mesh for the density of states): 82 s on 16 vCPUs (Intel Xeon)."]}}